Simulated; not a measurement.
{"material": "amorphous La₄₀Si₃₄B₂₆ oxynitride with 39% N", "family": "silicate glasses and oxynitrides", "design": {"base": "B", "second": "Si", "second_percent": 34, "third": "La", "third_percent": 40, "fourth": null, "fourth_percent": 0, "nitrogen": 39}, "nominal_atomic_percent": {"B": 10.84, "La": 16.68, "N": 22.73, "O": 35.56, "Si": 14.18}, "method": "One cell of this glass, which learned potentials quenched from the melt and DFT then relaxed. One cell's values scatter about the glass's. Springs kept the hot anions from pairing. So fast a quench leaves more disorder than a real glass has, and the composition may really crystallise or unmix. VASP then calculated the cells in r²SCAN+rVV10 at one k-point, without spin. A cell counts as relaxed if no force is over 0.15 eV/Å. A learned potential proposes how the ions follow a strain or a field, and directions in which it slides are pinned. That can leave one cell's modulus a fifth too high. The moduli are Voigt's averages, an upper bound. Neighbours are counted within 1.32 times the cation's usual distance to its three nearest anions, and their means are over the cations. The mean bond length averages each kind of bond's median. The formation energy is from the elements' crystals and molecules, whose runs had their own cutoff and k-meshes, with no correction. The electrons' responses are plain r²SCAN's. The spectrum is of independent electrons on a finer mesh, with the empty bands raised by HSE06's shift. Tauc's line is fitted where α is 30,000 to 200,000 per cm, and no gap is given where it ends well below the cells' lowest transitions. The index is at 633 nm, from ε∞ in a finite field, with that spectrum's dispersion.", "check_against_measurements": {"summary": "Against measurements on dense films and bulk glasses of oxides and oxynitrides, this method's mean error, and its root-mean-square error in a change, were: density 1% low and 5% (45 cases); Young's modulus 18% low and 21% (29 cases); index 1% high and 3% (34 cases); dielectric constant κ 3% low and 37% (76 cases); Tauc gap 13% low and 23% (31 cases, and 1 with no value). Over amorphous materials of all sorts, they were 1% high and 2% for 50 bond lengths, and 1% high and 13% for 53 coordination numbers. No formation energy or thermal conductivity was compared.", "properties": {"density": {"bar": "met", "least_change_taken_as_resolved": "12%"}, "Young's modulus": {"bar": "missed, with an error in a change of 21% (23% among films), against a bar of 11% and 64% for predicting no change", "least_change_taken_as_resolved": "26%"}, "refractive index": {"bar": "missed, with an error in a change of 4.1% among films, against a bar of 3.5% and 19% for predicting no change", "least_change_taken_as_resolved": "7%"}, "dielectric constant κ": {"bar": "missed, with an error in a change of 37% (45% among films), against a bar of 15% and 90% for predicting no change", "least_change_taken_as_resolved": "57%"}, "Tauc gap": {"bar": "missed, with an error in a change of 23%, against a bar of 9% and 39% for predicting no change", "least_change_taken_as_resolved": "26%"}, "mean bond length": {"bar": "missed, with an error in a change of 2.7% among films, against a bar of 2% and 22% for predicting no change", "least_change_taken_as_resolved": "4%"}, "mean coordination number": {"bar": "missed, with an error in a change of 13% (15% among films), against a bar of 10% and 69% for predicting no change", "least_change_taken_as_resolved": "17%"}}}, "atoms_in_the_cell": {"B": 10, "La": 16, "N": 22, "O": 34, "Si": 14}, "density_g_per_cm3": 4.437, "youngs_modulus_gpa": 86.916, "mean_coordination": 4.85, "mean_bond_length_angstrom": 2.123, "formation_energy_ev_per_atom": -2.468, "static_dielectric_constant": 14.635, "refractive_index": 1.973, "tauc_gap_ev": 4.094, "bulk_modulus_gpa": 82.502, "shear_modulus_gpa": 32.813, "electronic_dielectric_constant": 3.758, "hse06_gap_between_levels_at_gamma_ev": 3.132, "failures": [], "structure_from_the_learned_potential": {"cubic_cell_side_angstrom": 11.042, "positions_angstrom": {"B": [[6.313, 1.561, 0.911], [2.685, 0.653, 9.772], [8.691, 2.724, 6.075], [9.515, 4.814, 7.226], [5.817, 4.624, 9.536], [4.181, 1.62, 2.274], [5.924, 3.39, 2.502], [10.887, 3.768, 0.005], [7.97, 5.597, 9.197], [7.537, 5.139, 5.786]], "La": [[6.399, 1.935, 8.469], [0.642, 9.775, 4.479], [5.734, 7.25, 7.802], [2.846, 7.502, 10.904], [10.839, 6.411, 9.664], [2.075, 6.529, 6.643], [4.391, 9.813, 5.437], [2.792, 3.014, 4.503], [8.181, 9.857, 5.75], [7.93, 4.835, 1.218], [2.546, 3.582, 8.745], [9.146, 1.737, 2.997], [6.103, 6.941, 3.82], [8.307, 9.939, 10.444], [10.367, 5.422, 4.264], [4.799, 10.395, 10.588]], "N": [[5.185, 2.645, 6.005], [9.911, 2.173, 6.738], [3.191, 9.823, 1.072], [0.728, 10.498, 2.098], [10.926, 4.794, 6.785], [1.838, 0.971, 10.949], [6.181, 5.38, 6.207], [8.484, 4.115, 6.356], [7.908, 1.897, 5.215], [6.837, 2.7, 1.57], [5.168, 8.132, 10.273], [9.076, 5.532, 8.346], [3.23, 7.317, 2.256], [2.743, 10.385, 9.206], [9.459, 10.57, 3.92], [5.076, 4.085, 8.473], [7.542, 10.582, 1.924], [5.201, 0.807, 1.566], [7.506, 6.787, 9.819], [5.229, 9.274, 3.0], [10.311, 10.767, 10.885], [2.861, 1.292, 2.555]], "O": [[6.259, 8.478, 6.066], [8.114, 5.987, 4.888], [5.915, 0.496, 4.152], [2.119, 6.1, 8.963], [3.59, 8.385, 7.535], [6.665, 1.075, 10.681], [10.039, 4.822, 0.22], [9.573, 8.893, 1.572], [10.55, 2.455, 0.415], [1.044, 8.57, 8.001], [2.239, 10.274, 6.406], [3.722, 1.532, 9.425], [2.22, 5.134, 3.825], [3.684, 7.128, 4.906], [0.032, 1.555, 9.047], [6.21, 0.336, 6.658], [1.123, 7.337, 4.281], [9.322, 4.085, 2.852], [7.231, 4.346, 9.557], [0.261, 3.136, 4.624], [7.958, 8.458, 3.729], [8.509, 0.684, 8.607], [6.649, 6.898, 1.371], [4.668, 2.845, 2.806], [9.594, 8.628, 8.849], [3.506, 4.686, 6.521], [6.216, 4.609, 2.969], [2.805, 9.583, 3.789], [10.48, 10.648, 7.3], [10.168, 8.424, 6.196], [0.605, 8.28, 0.162], [5.319, 5.434, 10.548], [0.958, 4.057, 10.346], [1.654, 2.642, 6.757]], "Si": [[2.584, 6.727, 3.706], [2.431, 9.541, 7.838], [6.292, 1.501, 5.44], [10.542, 9.035, 7.637], [5.074, 4.194, 6.695], [0.164, 1.132, 10.639], [6.016, 10.719, 2.651], [0.201, 3.15, 6.267], [2.156, 0.139, 1.485], [8.646, 9.59, 2.791], [9.966, 1.025, 7.971], [3.625, 8.989, 2.499], [6.165, 6.935, 10.881], [10.979, 9.579, 0.931]]}}, "structure_relaxed_by_dft": {"cubic_cell_side_angstrom": 11.02, "positions_angstrom": {"B": [[6.336, 1.55, 0.937], [2.655, 0.639, 9.754], [8.658, 2.699, 6.064], [9.548, 4.754, 7.201], [5.785, 4.597, 9.506], [4.179, 1.634, 2.263], [5.94, 3.395, 2.504], [10.901, 3.795, 0.091], [7.984, 5.497, 9.171], [7.547, 5.124, 5.753]], "La": [[6.305, 1.912, 8.461], [0.64, 9.764, 4.488], [5.71, 7.191, 7.757], [2.855, 7.531, 10.844], [10.811, 6.401, 9.671], [2.022, 6.517, 6.618], [4.379, 9.761, 5.43], [2.8, 3.044, 4.454], [8.157, 9.944, 5.76], [7.912, 4.806, 1.153], [2.497, 3.566, 8.707], [9.17, 1.771, 2.968], [6.12, 6.925, 3.793], [8.278, 9.946, 10.434], [10.367, 5.389, 4.225], [4.823, 10.39, 10.556]], "N": [[5.092, 2.64, 5.953], [9.897, 2.138, 6.695], [3.195, 9.823, 1.057], [0.736, 10.487, 2.094], [10.963, 4.744, 6.744], [1.808, 0.979, 10.925], [6.18, 5.337, 6.166], [8.501, 4.104, 6.304], [7.848, 1.84, 5.26], [6.862, 2.681, 1.612], [5.249, 8.146, 10.205], [9.123, 5.402, 8.365], [3.201, 7.317, 2.218], [2.725, 10.34, 9.217], [9.46, 10.588, 3.915], [5.028, 4.074, 8.443], [7.527, 10.591, 1.923], [5.197, 0.814, 1.565], [7.559, 6.678, 9.826], [5.218, 9.24, 2.991], [10.268, 10.776, 10.89], [2.859, 1.307, 2.556]], "O": [[6.271, 8.492, 6.098], [8.129, 6.003, 4.878], [5.873, 0.476, 4.153], [2.098, 6.086, 8.957], [3.575, 8.347, 7.538], [6.682, 1.1, 10.665], [10.121, 4.893, 0.369], [9.556, 8.878, 1.596], [10.519, 2.48, 0.494], [1.031, 8.531, 7.999], [2.239, 10.242, 6.404], [3.715, 1.513, 9.418], [2.188, 5.143, 3.796], [3.672, 7.128, 4.88], [10.98, 1.613, 9.064], [6.098, 0.325, 6.668], [1.102, 7.338, 4.264], [9.256, 4.079, 2.849], [7.189, 4.26, 9.511], [0.258, 3.066, 4.565], [7.927, 8.496, 3.744], [8.447, 0.644, 8.519], [6.662, 6.884, 1.362], [4.657, 2.874, 2.771], [9.539, 8.606, 8.826], [3.481, 4.711, 6.493], [6.228, 4.626, 2.95], [2.786, 9.564, 3.767], [10.513, 10.635, 7.337], [10.142, 8.438, 6.175], [0.597, 8.279, 0.159], [5.316, 5.428, 10.522], [0.969, 4.026, 10.353], [1.675, 2.574, 6.702]], "Si": [[2.57, 6.74, 3.674], [2.42, 9.509, 7.841], [6.222, 1.494, 5.439], [10.511, 9.019, 7.629], [5.041, 4.181, 6.665], [0.138, 1.167, 10.646], [5.995, 10.69, 2.647], [0.22, 3.098, 6.219], [2.156, 0.159, 1.482], [8.629, 9.605, 2.797], [9.931, 1.028, 7.954], [3.617, 8.976, 2.479], [6.202, 6.916, 10.837], [10.948, 9.577, 0.937]]}}, "run_times": ["melt and quench on the learned potential PET-MAD-S 1.6 (with VASP's single points, to correct its pressure), 6 runs (96 to 103 atoms): 4,363 to 9,505 s each on 4 vCPUs (AMD EPYC, Intel Xeon).", "r²SCAN+rVV10 relaxation in VASP, 6 runs (96 to 103 atoms): 342 to 4,181 s each on 16 vCPUs (AMD EPYC, Intel Xeon).", "r²SCAN response to a field in VASP, 4 runs (96 to 103 atoms): 1,215 to 2,589 s each on 16 vCPUs (AMD EPYC, Intel Xeon).", "r²SCAN+rVV10 force constants in VASP, 4 runs (96 to 103 atoms): 851 to 1,412 s each on 16 vCPUs (AMD EPYC).", "r²SCAN+rVV10 elastic constants in VASP, 5 runs (96 to 101 atoms): 1,170 to 1,934 s each on 16 vCPUs (AMD EPYC).", "HSE06 levels in VASP, 4 runs (96 to 103 atoms): 173 to 331 s each on 16 vCPUs (AMD EPYC).", "r²SCAN optical spectrum in VASP, 4 runs (96 to 103 atoms): 774 to 1,358 s each on 16 vCPUs (AMD EPYC).", "r²SCAN+rVV10 elastic constants in VASP, with no result: 1,591 s on 16 vCPUs (AMD EPYC).", "a step, with no result: 3,695 s on 16 vCPUs (AMD EPYC)."]}